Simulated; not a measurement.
{"formula": "NaYbS2", "space_group": "R-3m", "property": "relaxed structure and ground state", "method": {"name": "PBEsol", "program": "VASP 6.6.1", "in_general": "The crystal is relaxed with density functional theory in VASP, a plane-wave PAW code, using PBEsol, a GGA functional, with spin. DFT starts from a learned potential's guess (PET-MAD or PET-OMat) where that lies near the starting structure, and from the starting structure too where the guess goes far. A few collinear magnetic orders are tried wherever a moment survives, and the relaxation keeps the starting symmetry unless such an order lowers it. All this is at 0 K, for perfectly ordered crystals, without zero-point energy, spin–orbit coupling, a Hubbard U or long-range dispersion forces. VASP gives the energies, forces and stresses, and our own optimiser moves the atoms and the cell, with the stress corrected for the finite cutoff.", "caveats": ["The ground state's runs didn't search the filling of the open d or f shell, so a state of lower energy, perhaps with a gap, may have been missed."]}, "notes": ["Yb's 4f electrons are in the valence. Functionals often place such levels poorly, and we haven't tested PBEsol on them."], "caution": "Some of these results are doubtful; see the notes after them.", "structure": {"cell": {"a": 3.89, "c": 19.688}, "sites": [["Na", "3a", 0, 0, 0], ["Yb", "3b", 0, 0, 0.5], ["S", "6c", 0, 0, 0.2418]], "relaxed_in": "PBEsol", "starting_structure": "a measured one from the Crystallography Open Database", "before_relaxation": {"space_group": "R-3m", "cell": {"a": 3.901, "c": 19.736}, "sites": [["Na", "3a", 0, 0, 0], ["Yb", "3b", 0, 0, 0.5], ["S", "6c", 0, 0, 0.2428]]}}, "values": {"volume_Å3_per_atom": 21.5, "density_g_per_cm3": 5.02, "formation_energy_eV_per_atom": -1.608, "band_gap_eV": 0.0, "magnetic_order": "antiferromagnetic", "net_spin_moment_μB_per_formula_unit": 0.0, "largest_atomic_spin_moment_μB": 0.51}, "measured": ["Measured at 293 K: a = 3.901 Å and c = 19.736 Å (Schleid and Lissner, European Journal of Solid State and Inorganic Chemistry 30, 829, 1993; COD 4030532). The relaxed volume is 0.8% smaller. In the measured cell, the relaxed fractional coordinates put every atom within 0.02 Å of its measured place."], "notes_on_the_results": {"notes": ["Relaxed NaYbS₂: space group R-3m, 4 atoms in the primitive cell, 21.50 Å³ per atom, 5.02 g/cm³", "Neighbours: Na has 6 S at 2.88 Å [NaS₆ octahedron, angles 85 to 95°]. Yb has 6 S at 2.69 Å [YbS₆ octahedron]. S has 3 Yb at 2.69 Å and 3 Na at 2.88 Å. The shortest Na–Na distance is 3.89 Å, Yb–Yb 3.89 Å and Na–Yb 3.98 Å.", "Formation energy: −1.608 eV per atom, from bcc Na (space group Im-3m), fcc Yb (space group Fm-3m) and orthorhombic S₈ (space group Fddd).", "Magnetism: undecided, since the lowest states are too close to rank with confidence. One has a net moment of 0.7 μB per formula unit, and the results here are for another, which is antiferromagnetic, with no net moment. Spins are parallel out to 6.74 Å, and opposed in all of the Yb–Yb pairs at 6.94 Å and in none at 7.78 Å. The spins form alternating (001) layers, 6.6 Å apart. The moments within atomic spheres, whose radii are about 0.4 of each atom's shortest bond and so grow with it, are Yb ±0.51, S ±0.08 μB.", "This is the lowest state found from 12 collinear starts. On the structure relaxed from parallel spins, rougher runs with fewer k-points give the states these energies in meV per Yb, by the share of Yb–Yb pairs that are opposed: this order (none at 3.89 Å, none at 6.74 Å and all at 6.94 Å), −3.6; parallel, 0; 2/3 at 3.89 Å, 2/3 at 6.74 Å and half at 6.94 Å, +10.7; 2/3 at 3.89 Å, 2/3 at 6.74 Å and 2/3 at 6.94 Å, +10.8. With the full k-points, and relaxed only where that promised a gain, this state lies 3.2 meV per Yb below parallel spins. Relaxing this order promised next to no gain, so its structure is the one to which the parallel start relaxed. The list leaves out further states, from +11.0 up.", "Band gap (PBEsol): none, so it is a metal. The density of states at the Fermi level, averaged over about 0.1 eV, is 1.33 per eV per atom."]}, "run_times": {"this_calculation": ["VASP, PBEsol single point, 15 runs: from 15 s (4 atoms, 64 k-points, spin-polarised, light settings) to 3.4 min (8 atoms, 800 k-points, spin-polarised) on 16 vCPUs, summing to 17 min.", "VASP, PBEsol single point, 3 runs (16 atoms, 64 k-points, spin-polarised, light settings): 2.3 to 3.1 min each on 32 vCPUs, summing to 8.1 min.", "The learned potential PET-OMat, finite-difference Hessian to precondition DFT's relaxation, 3 runs (4 atoms): 9 to 15 s each on 4 vCPUs (Intel Xeon), summing to 39 s.", "VASP, PBEsol relaxation, 3 runs (4 atoms, spin-polarised): from 4.0 min (242 k-points, 5 steps) to 5.0 min (1,600 k-points, 3 steps) on 16 vCPUs, summing to 13 min.", "VASP, PBEsol single point with band energies (8 atoms, 800 k-points, bands at 88 k-points, spin-polarised): 6.6 min on 16 vCPUs (Intel Xeon).", "Together these used 14 vCPU-hours."]}}